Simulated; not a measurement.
{"material": "amorphous SiO₂/largely crystalline HfO₂ with an oxide layer of 50% B and 50% Bi", "family": "dipole layers between amorphous silica and largely crystalline hafnia", "design": {"dopant": "Bi", "codopant": "B", "share": 50}, "added_cations_1e14_per_cm2": {"B": 3.63, "Bi": 3.63}, "method": "Learned potentials made this structure. NEP89 quenched the two films, and PET-MAD relaxed them, and then, with every mass set to 25 u, melted the middle of the stack at 5000 K, held it at 3200 K for 4.5 ps, cooled it to 1400 K in 9 ps and then to 100 K, and relaxed it. r²SCAN at 500 eV (PAW, Γ point, dipole correction) then relaxed it for up to 12 steps, towards 0.12 eV/Å. Atoms tagged 0 stayed where the potentials put them, and those tagged 2 moved as one body. The undoped stacks' and crystalline oxides' values were calculated beforehand in the DFT code, with the same PAW files. A threshold shift is the vacuum step of a blank, which is the same stack with a layer of HfO₂, less this stack's.", "check_against_measurements": "This method missed its check: for six elements, differences between mean shifts were 0.32 V off, where 0.25 was allowed and predicting no change gives 0.44. That supports a large change's direction, and not its size. The other quantities are unchecked. No measured shift was compared for B. No measured shift was compared for Bi.", "limits": "There is no silicon channel, gate metal or fixed charge, and the layer was put at the interface by hand. The potentials have no explicit long-range electrostatics. PET-MAD's energies favour large dipoles more than r²SCAN's do, so it probably exaggerates differences between layers. The slab's free faces can set its gap. The melt's height is fixed by an assumed volume for each oxide, which the added thickness mostly repeats.", "note": "This is one small glass. Its step scatters from glass to glass by 0.6 to 1.2 V, depending on the layer, so only the mean of many is a prediction. A state's shares are as the DFT code divides it among the atoms, and another division would give other shares.", "zero_of_the_shifts": "The blank only adds HfO₂ to HfO₂, which should shift nothing, yet its vacuum step lies 0.26 ± 0.05 V from that of the stack with no layer, for an unknown cause. So the zero of these shifts is unsure by about that much, and those from the blank were mostly more negative than the measured ones.", "threshold_shift_of_all_cells_V": {"mean": -0.601, "standard_error": 0.066, "cells": 128, "mean_from_the_stack_with_no_layer": -0.336}, "r2SCAN": {"vacuum_step_hafnia_less_silica_eV": -1.348, "slab_gap_eV": 4.01, "highest_filled_state_shares": {"Si": 0.01, "O": 0.93, "Hf": 0.04, "B": 0.0, "Bi": 0.01}, "lowest_empty_state_shares": {"Si": 0.02, "O": 0.44, "Hf": 0.09, "B": 0.01, "Bi": 0.45}, "threshold_shift_V": 0.081, "largest_force_left_eV_per_angstrom": 0.081, "dopants": {"B": {"effective_coordination_number": 2.98, "oxygen_bond_angstrom": 1.375, "share_of_its_oxygens_on_Si": 0.08, "share_of_its_oxygens_on_Hf": 0.75}, "Bi": {"effective_coordination_number": 3.42, "oxygen_bond_angstrom": 2.181, "share_of_its_oxygens_on_Si": 0.31, "share_of_its_oxygens_on_Hf": 0.54}}, "Si_O_Si_bridges": 45, "oxygens_on_one_Si": 6, "O_O_bonds": 0}, "structure_from_the_learned_potentials": {"cell_angstrom": [10.5, 10.5, 29.0], "elements": "Si O Si O O O O O O Si O O Si O O O Si O O O Si O O O Si O O O O O Si O Si Si Si Si Si Si O O O O O Si Si O O O Si O O Si O Si Si O O Si O Si O O O O Si O O O O O Si O O O O Hf O O O O Hf O O Hf O Hf Hf O O O O O Hf O Hf O Hf O Hf Hf Hf O Hf O Hf O Hf O Hf O O Hf O O Hf O Hf O O O O O O Hf Hf Hf Hf O O O O Hf O O O O O O O O O Hf O O O O O B O O O B O Bi Bi O Bi O O B Bi O O B", "tags": "11010110011110111000000011111010111100011100100100101001100110111001000112222112122212121111211211121212221122211211221112111221122222221111221211111111111111111111", "positions_angstrom": [[8.916, 4.074, 12.683], [0.949, 2.706, 16.542], [9.562, 9.841, 6.523], [1.441, 9.287, 12.129], [8.583, 8.67, 5.915], [10.183, 3.706, 11.735], [1.295, 1.638, 12.04], [3.155, 3.699, 8.078], [9.185, 4.072, 5.819], [3.379, 5.339, 11.49], [4.258, 9.013, 10.094], [2.866, 8.718, 14.326], [7.762, 8.1, 9.776], [2.905, 9.26, 7.811], [0.403, 6.885, 11.855], [5.854, 3.194, 10.156], [2.831, 9.285, 9.415], [1.441, 1.63, 7.514], [7.373, 2.01, 5.998], [2.531, 6.176, 7.528], [7.741, 3.559, 6.45], [5.068, 5.57, 7.808], [2.299, 7.861, 5.588], [6.284, 1.317, 8.27], [4.025, 9.643, 13.714], [1.297, 2.965, 9.8], [8.416, 9.561, 10.095], [4.879, 4.922, 11.935], [6.217, 0.029, 11.066], [8.574, 0.166, 7.54], [5.455, 9.104, 11.155], [7.752, 3.458, 8.105], [1.661, 7.783, 11.496], [6.968, 2.493, 9.189], [5.946, 3.674, 11.74], [7.829, 0.334, 10.938], [7.122, 0.737, 7.013], [2.515, 6.272, 5.911], [0.587, 4.054, 7.534], [5.056, 8.871, 12.723], [5.595, 2.613, 12.902], [3.405, 5.575, 9.905], [2.121, 0.061, 5.61], [1.067, 1.28, 5.945], [9.298, 6.989, 12.062], [4.037, 5.784, 5.434], [10.129, 0.573, 5.611], [2.368, 0.178, 10.151], [3.575, 5.255, 8.363], [0.416, 9.106, 7.035], [7.515, 4.017, 11.88], [7.108, 8.424, 6.614], [8.972, 5.685, 12.981], [5.492, 5.781, 6.248], [1.964, 9.177, 6.485], [6.427, 7.918, 10.682], [1.864, 8.071, 9.914], [1.657, 3.068, 8.25], [7.347, 8.009, 8.174], [1.138, 3.133, 11.386], [8.733, 7.003, 10.503], [6.373, 9.893, 6.455], [2.889, 6.809, 12.085], [2.303, 4.175, 11.898], [2.09, 0.258, 11.764], [0.985, 2.749, 5.236], [1.237, 5.369, 5.363], [8.046, 1.723, 10.131], [6.233, 7.219, 5.982], [6.572, 4.59, 5.922], [0.334, 4.105, 5.933], [8.986, 3.125, 13.987], [7.528, 3.38, 16.359], [2.357, 8.204, 21.944], [0.594, 3.271, 23.759], [4.106, 7.091, 22.23], [5.851, 5.684, 21.745], [2.06, 8.936, 19.399], [4.031, 6.762, 20.107], [7.61, 0.464, 23.695], [5.819, 0.646, 19.227], [4.102, 3.275, 23.757], [0.6, 0.462, 23.701], [4.1, 1.84, 22.232], [0.629, 6.489, 19.998], [0.606, 7.088, 22.237], [9.221, 5.57, 19.648], [7.598, 3.274, 23.755], [5.631, 2.672, 18.579], [2.406, 6.767, 18.006], [0.987, 8.366, 16.324], [5.448, 0.504, 17.161], [9.348, 4.424, 23.332], [7.648, 1.684, 20.005], [5.955, 5.791, 19.622], [2.344, 0.427, 21.747], [9.343, 0.525, 19.302], [4.255, 9.966, 19.536], [7.798, 5.793, 16.1], [2.348, 4.423, 23.332], [0.571, 8.097, 18.298], [5.85, 2.955, 21.937], [7.76, 8.123, 18.285], [4.098, 5.715, 23.698], [0.596, 1.837, 22.23], [4.112, 8.523, 23.759], [7.708, 3.206, 18.463], [9.513, 4.049, 18.489], [5.851, 4.425, 23.326], [7.605, 8.524, 23.756], [5.856, 8.207, 21.935], [3.858, 8.228, 18.559], [9.496, 8.997, 19.217], [9.349, 5.684, 21.751], [2.408, 5.452, 19.556], [9.413, 6.8, 18.036], [9.359, 9.676, 23.328], [9.359, 8.205, 21.943], [4.306, 4.346, 19.57], [4.23, 6.484, 15.552], [3.848, 9.266, 16.842], [0.61, 8.52, 23.764], [5.766, 7.576, 18.48], [2.246, 0.471, 19.498], [9.524, 3.057, 15.927], [7.601, 1.84, 22.226], [5.859, 9.673, 23.327], [6.253, 5.369, 14.898], [9.579, 5.011, 15.806], [5.853, 0.431, 21.745], [7.597, 5.716, 23.704], [7.606, 7.09, 22.231], [4.102, 0.464, 23.7], [2.347, 2.952, 21.947], [9.354, 0.43, 21.74], [2.342, 5.679, 21.749], [7.709, 7.784, 16.315], [7.341, 10.0, 18.779], [8.933, 1.672, 17.704], [6.975, 5.342, 17.879], [0.6, 5.712, 23.709], [2.357, 9.673, 23.332], [7.656, 6.984, 20.087], [9.348, 2.958, 21.938], [0.623, 10.375, 18.012], [1.845, 3.912, 18.468], [4.335, 4.087, 15.415], [1.776, 2.806, 17.643], [0.558, 1.418, 20.108], [4.82, 10.383, 14.958], [7.469, 4.427, 20.111], [4.588, 3.027, 19.391], [8.939, 8.265, 12.96], [2.206, 6.929, 15.148], [1.254, 0.113, 15.988], [3.365, 0.32, 12.786], [5.776, 2.604, 15.018], [8.473, 0.515, 12.396], [2.563, 1.698, 17.913], [4.918, 5.335, 15.282], [8.295, 9.867, 14.122], [9.866, 0.435, 15.12], [4.03, 1.958, 20.08], [4.721, 10.198, 16.365]]}, "structure_after_r2SCAN": {"cell_angstrom": [10.5, 10.5, 29.0], "elements": "Si O Si O O O O O O Si O O Si O O O Si O O O Si O O O Si O O O O O Si O Si Si Si Si Si Si O O O O O Si Si O O O Si O O Si O Si Si O O Si O Si O O O O Si O O O O O Si O O O O Hf O O O O Hf O O Hf O Hf Hf O O O O O Hf O Hf O Hf O Hf Hf Hf O Hf O Hf O Hf O Hf O O Hf O O Hf O Hf O O O O O O Hf Hf Hf Hf O O O O Hf O O O O O O O O O Hf O O O O O B O O O B O Bi Bi O Bi O O B Bi O O B", "tags": "11010110011110111000000011111010111100011100100100101001100110111001000112222112122212121111211211121212221122211211221112111221122222221111221211111111111111111111", "positions_angstrom": [[8.886, 4.163, 12.517], [1.03, 2.69, 16.195], [9.562, 9.841, 6.523], [1.374, 9.374, 12.096], [8.583, 8.67, 5.915], [10.216, 3.882, 11.636], [1.254, 1.712, 12.035], [3.155, 3.699, 8.078], [9.185, 4.072, 5.819], [3.376, 5.394, 11.478], [4.301, 9.192, 10.034], [2.876, 8.812, 14.17], [7.785, 8.121, 9.753], [2.905, 9.26, 7.811], [0.385, 6.974, 11.918], [5.818, 3.198, 10.106], [2.833, 9.338, 9.408], [1.441, 1.63, 7.514], [7.373, 2.01, 5.998], [2.531, 6.176, 7.528], [7.741, 3.559, 6.45], [5.068, 5.57, 7.808], [2.299, 7.861, 5.588], [6.284, 1.317, 8.27], [4.04, 9.722, 13.566], [1.312, 2.98, 9.796], [8.455, 9.58, 10.022], [4.896, 5.008, 11.879], [6.319, 0.073, 11.092], [8.574, 0.166, 7.54], [5.498, 9.181, 11.093], [7.752, 3.458, 8.105], [1.651, 7.85, 11.526], [6.962, 2.501, 9.174], [5.972, 3.783, 11.638], [7.921, 0.361, 10.882], [7.122, 0.737, 7.013], [2.515, 6.272, 5.911], [0.587, 4.054, 7.534], [5.068, 8.9, 12.631], [5.727, 2.748, 12.848], [3.382, 5.608, 9.893], [2.121, 0.061, 5.61], [1.067, 1.28, 5.945], [9.275, 7.067, 12.072], [4.037, 5.784, 5.434], [10.129, 0.573, 5.611], [2.279, 0.224, 10.084], [3.575, 5.255, 8.363], [0.416, 9.106, 7.035], [7.531, 4.203, 11.637], [7.108, 8.424, 6.614], [8.913, 5.75, 12.989], [5.492, 5.781, 6.248], [1.964, 9.177, 6.485], [6.432, 7.967, 10.625], [1.921, 8.1, 9.95], [1.657, 3.068, 8.25], [7.347, 8.009, 8.174], [1.146, 3.207, 11.368], [8.75, 7.037, 10.505], [6.373, 9.893, 6.455], [2.874, 6.848, 12.098], [2.336, 4.204, 11.894], [2.033, 0.33, 11.694], [0.985, 2.749, 5.236], [1.237, 5.369, 5.363], [8.077, 1.768, 10.095], [6.233, 7.219, 5.982], [6.572, 4.59, 5.922], [0.334, 4.105, 5.933], [8.858, 3.114, 13.718], [7.632, 3.399, 16.099], [2.443, 8.29, 21.57], [0.68, 3.357, 23.385], [4.192, 7.177, 21.857], [5.937, 5.77, 21.371], [2.16, 9.001, 19.064], [4.108, 6.839, 19.727], [7.696, 0.55, 23.322], [5.937, 0.71, 18.965], [4.188, 3.361, 23.383], [0.686, 0.548, 23.328], [4.185, 1.926, 21.858], [0.735, 6.573, 19.612], [0.692, 7.174, 21.863], [9.301, 5.666, 19.287], [7.684, 3.36, 23.381], [5.752, 2.751, 18.243], [2.53, 6.87, 17.578], [0.961, 8.463, 15.99], [5.565, 0.524, 16.938], [9.434, 4.51, 22.958], [7.752, 1.755, 19.682], [6.051, 5.864, 19.247], [2.43, 0.514, 21.373], [9.452, 0.567, 18.996], [4.368, 10.023, 19.271], [8.058, 5.826, 15.743], [2.434, 4.509, 22.958], [0.655, 8.196, 17.957], [5.936, 3.041, 21.563], [7.842, 8.181, 17.903], [4.184, 5.801, 23.324], [0.682, 1.923, 21.856], [4.198, 8.609, 23.385], [7.845, 3.27, 18.169], [9.661, 4.048, 18.344], [5.937, 4.511, 22.952], [7.691, 8.61, 23.383], [5.942, 8.294, 21.562], [3.976, 8.344, 18.236], [9.579, 9.049, 18.862], [9.435, 5.77, 21.378], [2.499, 5.537, 19.15], [9.52, 6.86, 17.648], [9.445, 9.762, 22.954], [9.445, 8.291, 21.57], [4.391, 4.428, 19.168], [4.531, 6.889, 15.343], [3.751, 9.519, 16.618], [0.696, 8.606, 23.39], [5.854, 7.64, 18.079], [2.356, 0.542, 19.137], [9.574, 2.891, 15.592], [7.687, 1.926, 21.852], [5.944, 9.759, 22.953], [6.302, 5.298, 14.762], [9.75, 4.884, 15.555], [5.939, 0.517, 21.371], [7.683, 5.802, 23.33], [7.692, 7.177, 21.858], [4.188, 0.55, 23.327], [2.433, 3.038, 21.573], [9.44, 0.516, 21.367], [2.428, 5.765, 21.375], [7.876, 7.836, 15.924], [7.436, 10.038, 18.505], [9.035, 1.71, 17.408], [7.226, 5.462, 17.557], [0.686, 5.798, 23.335], [2.443, 9.759, 22.959], [7.724, 7.086, 19.724], [9.434, 3.044, 21.565], [0.737, 10.457, 17.701], [1.956, 4.024, 18.023], [4.131, 4.546, 15.134], [1.879, 2.874, 17.264], [0.67, 1.493, 19.753], [4.858, 10.51, 14.751], [7.52, 4.52, 19.781], [4.686, 3.107, 19.016], [8.838, 8.325, 12.947], [2.397, 6.972, 15.075], [1.341, 0.182, 15.661], [3.374, 0.381, 12.62], [5.645, 3.003, 14.929], [8.67, 0.528, 12.282], [2.691, 1.788, 17.556], [4.972, 5.633, 15.08], [8.271, 10.009, 14.034], [9.877, 0.655, 14.938], [4.123, 2.047, 19.716], [4.739, 10.34, 16.136]]}, "run_times": ["melt and quench of 2 cells with the learned potential PET-MAD, 64 runs (164 atoms): 2,165 to 8,249 s each on 4 vCPUs (AMD EPYC, Intel Xeon).", "r²SCAN relaxation, 128 runs (164 atoms): 113 to 926 s each on 16 vCPUs (AMD EPYC, Intel Xeon).", "HSE06 single point, 4 runs (164 atoms): 850 to 1,168 s each on 16 vCPUs (Intel Xeon)."]}